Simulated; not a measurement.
{"formula": "GeSe2F5", "space_group": "C2/m", "property": "relaxed structure and formation energy", "method": {"name": "r²SCAN+rVV10", "program": "dft", "known_error": "On crystals of molecules or chains in our tests, it missed measured formation enthalpies by 0.07 eV per atom and volumes by 3% on average; but in 131 F-rich crystals, r²SCAN+rVV10, mostly without a U, made every volume smaller than the measured one, by 6% on average. Its competing phases and elements may have used any of our builds. Put on one zero, their energies agreed within 0.13 meV per atom in nine of ten, but about one magnetic run in fifty ended in another state."}, "notes": ["The hull is built from a list of measured and predicted phases of these elements, in the same method. Most of those were relaxed by a learned potential and then loosely by DFT, which in a few left the potential's cell as it was.", "The states at the Fermi level are averaged over about 0.1 eV.", "A label such as F1 counts that element's sites, in the structure's order.", "The formation energy is relative to diamond Ge, trigonal Se and F₂ molecules.", "Our list of phases has no other structure of this formula, so none was compared."], "caution": "Some of these results are doubtful; see the notes after them.", "values": {"formation_energy_eV_per_atom": -1.878, "energy_above_hull_meV_per_atom": 32, "cohesive_energy_eV_per_atom": 3.61, "band_gap_eV": 0.0, "states_at_fermi_level_per_eV_per_atom": 0.12, "unenhanced_sommerfeld_coefficient_mJ_per_K2_per_mol_of_atoms": 0.28, "density_g_per_cm3": 4.24, "volume_Å3_per_atom": 15.94, "magnetic_order": "none", "dimensions_of_bonding": 1, "is_polar": false, "nearest_neighbours_Å": {"Ge–F": 1.75, "Se–Se": 2.38}, "neighbours": {"Ge": "6 F (2 at 1.75, 2 at 1.79 and 2 at 1.83 Å) [GeF₆ octahedron]", "Se": "2 Se at 2.38 Å (101° apart)", "F1": "2 Ge at 1.83 Å (180° apart)", "F2": "1 Ge at 1.75 Å", "F3": "1 Ge at 1.79 Å"}, "shortest_distances_of_other_pairs_Å": {"Ge–Ge": 3.67}, "lowest_mixture_of_other_formulas": [{"formula": "GeF4", "space_group": "Cmce", "share_of_atoms": 0.547, "formation_energy_eV_per_atom": -2.577, "structure_is_from": "our own calculations"}, {"formula": "GeSe2F12", "space_group": "Pnnm", "share_of_atoms": 0.234, "formation_energy_eV_per_atom": -2.135, "structure_is_by_analogy": true}, {"formula": "Se", "share_of_atoms": 0.219}], "energy_above_that_mixture_meV_per_atom": 32}, "structure": {"cell": {"a": 11.262, "b": 3.668, "c": 6.197, "beta": 94.84}, "sites": [["Ge", "2a", 0, 0, 0], ["Se", "4i", 0.2857, 0, 0.6095], ["F", "2b", 0, 0.5, 0], ["F", "4i", 0.021, 0, 0.7233], ["F", "4i", 0.1575, 0, 0.0686]], "relaxed_in": "r²SCAN+rVV10", "before_relaxation": {"source": "a calculated one from the Alexandria database", "space_group": "P-1", "cell": {"a": 3.735, "b": 6.262, "c": 6.275, "alpha": 92.03, "beta": 101.22, "gamma": 97.19}, "sites": [["Ge", "1a", 0, 0, 0], ["Se", "2i", 0.2946, 0.61, 0.5643], ["F", "1d", 0.5, 0, 0], ["F", "2i", 0.0286, 0.2655, 0.9126], ["F", "2i", 0.1111, 0.1084, 0.2845]]}}, "notes_on_the_results": {"notes": ["DFT reaches this structure both by itself and after a learned potential has taken the relaxation's first steps. No distortion of lower symmetry was looked for, except any that an order of spins or orbitals brings, so the crystal may be unstable against one.", "The crystal's relaxation began in space group P-1 with 8 atoms in the primitive cell, and ended within 0.03 Å of the higher symmetry of space group C2/m.", "Through its 6 F, Ge shares corners with 2 Ge (Ge–F–Ge 180°). That count leaves out Se.", "The strongest bonds, judged by their lengths, form chains, and the shortest contact between those is Se–F at 2.74 Å.", "The GeF₄ in the mixture lies 25 meV per atom below a measured form, which is in space group I-43m (COD 1530188).", "No moments survive from a start with parallel spins.", "In our runs, under 1% of the halogen-rich crystals that began from a measured structure were metals without moments. So the real crystal may distort, split its valences or take moments, and have a gap, though HSE06 seldom opened one in such a metal's own structure."]}, "run_times": {"relaxation_and_ground_state": ["The learned potential PET-MAD, first guess at the structure, which DFT may not use (8 atoms): 16 s on 4 vCPUs (AMD EPYC).", "r²SCAN+rVV10 single point, 3 runs (8 atoms): from 15 s to 16 s (both of those: 72 k-points, spin-polarised) on 4 vCPUs (AMD EPYC), summing to 46 s.", "r²SCAN+rVV10 single point (8 atoms, 160 k-points, spin-polarised, light settings): 7 s on 16 vCPUs (AMD EPYC).", "r²SCAN+rVV10 relaxation, 6 runs (8 atoms): from 10 s (120 k-points, spin-polarised, 4 steps) to 30 s (756 k-points, 4 steps) on 16 vCPUs (AMD EPYC), summing to 1.9 min.", "r²SCAN+rVV10 single point with band energies (8 atoms, 385 k-points, bands at 885 k-points): 22 s on 16 vCPUs (AMD EPYC).", "Together these used 42 vCPU-minutes."]}}